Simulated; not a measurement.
{"formula": "KLi3TiO4", "space_group": "P-1", "property": "Bader charges", "method": {"name": "r²SCAN, with Bader's analysis of the density", "program": "our DFT code", "known_error": "In our tests on over 100 crystals, our DFT code's and VASP's mean charges of an element differed by 0.01 e in the median, and by about 0.3 e at most, in perchlorates, where our DFT code's match a calculation with all the electrons."}, "notes": ["A Bader charge is not an oxidation state: in a salt it's usually smaller, and in an alloy it also counts how the atoms share the space.", "Our own script averages the atoms' charges, and gives any maximum of the density on a bond between two like atoms of a non-metal or metalloid to those atoms.", "The remaining notes are on the crystal's structure and ground state.", "In a wide-gap oxide of Ti, V, Nb, Ta, Mo or W, the gap in r²SCAN is typically 0 to 15% below the measured edge of absorption, by our tests."], "structure": {"cell": {"a": 5.892, "b": 7.509, "c": 9.995, "alpha": 83.3, "beta": 76.51, "gamma": 79.53}, "sites": [["K", "2i", -0.0049, 0.3806, 0.3866], ["K", "2i", 0.0373, 0.1385, 0.1272], ["Li", "2i", 0.1893, 0.4489, 0.8979], ["Li", "2i", 0.1753, 0.9445, 0.3969], ["Li", "2i", 0.1888, 0.1831, 0.6467], ["Li", "2i", 0.4373, 0.0487, 0.8777], ["Li", "2i", 0.4616, 0.5694, 0.3747], ["Li", "2i", 0.466, 0.3113, 0.1176], ["Ti", "2i", 0.1678, 0.7007, 0.1485], ["Ti", "2i", 0.4492, 0.7952, 0.632], ["O", "2i", 0.141, 0.2052, 0.8485], ["O", "2i", 0.1765, 0.7066, 0.3291], ["O", "2i", 0.1867, 0.9438, 0.5921], ["O", "2i", 0.1859, 0.4753, 0.0921], ["O", "2i", 0.3536, 0.6121, 0.7581], ["O", "2i", 0.3631, 0.8397, 0.0294], ["O", "2i", 0.3746, 0.3332, 0.5111], ["O", "2i", 0.3813, 0.102, 0.2766]], "relaxed_in": "r²SCAN", "starting_structure": "a calculated one from the Materials Project"}, "values": {"mean_charges_e": {"K": 0.81, "Li": 0.89, "Ti": 2.16, "O": -1.41}, "mean_basin_volumes_Å3": {"K": 17.0, "Li": 3.1, "Ti": 8.2, "O": 17.7}}, "ground_state": {"method": "r²SCAN", "program": "our DFT code", "energy_above_hull_meV_per_atom": 0, "magnetic_order": "none"}, "run_times": {"this_property": ["Our DFT code, r²SCAN single point with Bader charges (36 atoms, 100 k-points): 44 s on 16 vCPUs (Intel Xeon)."]}}